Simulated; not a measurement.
{"formula": "Cu2ZnAl", "space_group": "P4/mmm", "property": "electric field gradients and quadrupole couplings", "method": {"name": "r²SCAN", "program": "dft", "known_error": "In our tests on 74 crystals, 83 quadrupole couplings of various elements lay typically 10% from the measured ones, and within 25% four times in five, though small ones can be far off."}, "notes": ["The gradients are for atoms at rest. Vzz is the tensor's principal value of largest size. A coupling is the size of eQVzz/h, for the isotope's tabulated quadrupole moment Q (Stone, IAEA, INDC(NDS)-0833, 2021)."], "caution": "Some of these results are doubtful; see the notes after them.", "structure": {"cell": {"a": 4.135, "c": 2.956}, "sites": [["Cu", "2e", 0, 0.5, 0.5], ["Zn", "1a", 0, 0, 0], ["Al", "1c", 0.5, 0.5, 0]], "relaxed_in": "r²SCAN", "starting_structure": "a calculated one from the Alexandria database"}, "values": {"sites": {"Cu": {"Vzz_1e21_V_per_m2": -1.05, "asymmetry": 0.57, "Vzz_axis": "at right angles to c", "isotope": "63Cu", "quadrupole_coupling_size_MHz": 5.58, "highest_NQR_line_MHz": 2.94}, "Zn": {"Vzz_1e21_V_per_m2": 0.16, "asymmetry": 0.0, "isotope": "67Zn", "quadrupole_coupling_size_MHz": 0.486, "highest_NQR_line_MHz": 0.146}, "Al": {"Vzz_1e21_V_per_m2": 0.02}}}, "ground_state": {"method": "r²SCAN", "program": "dft", "energy_above_hull_meV_per_atom": 10, "magnetic_order": "none"}, "notes_on_the_results": {"notes": ["By Löwdin's projections, Cu's d orbitals hold 9.77 electrons, and dxy + dx²−y² − (dxz + dyz)/2 − dz² is −0.04, with z along the axis of Vzz. These counts move charge from anions to cations, so they compare only between sites with like neighbours, and to about 0.03 electron. A positive imbalance makes Vzz more positive, but uneven p orbitals, which aren't counted, often outweigh it.", "At Zn and Al, a coarser mesh of k-points may change the gradient by up to a quarter, or by 0.04 × 10²¹ V/m² where it is small.", "At Al the asymmetry comes out as 0.01, and 27Al's coupling and highest NQR line as 0.054 and 0.016 MHz. Only Vzz is given as a value, and it shows only that the gradient is near zero, since in a metal so small a one may be mostly the k-mesh's noise.", "The remaining notes are on the crystal's structure and ground state.", "The crystal's relaxation began in space group Cmmm with 4 atoms in the primitive cell, and ended within 0.03 Å of the higher symmetry of space group P4/mmm."]}, "run_times": {"this_property": ["r²SCAN single point with electric field gradients, 2 runs (4 atoms): 16 s (7,600 k-points) and 38 s (19,600 k-points) on 16 vCPUs (Intel Xeon).", "r²SCAN single point (4 atoms, 4,096 k-points): 50 s on 4 vCPUs (Intel Xeon).", "Together these used 18 vCPU-minutes."]}}